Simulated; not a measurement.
{"formula": "Y5Ru2Te2", "space_group": "Cmcm", "property": "Mössbauer parameters", "of": {"nucleus": "99Ru"}, "method": {"name": "r²SCAN+rVV10", "program": "dft", "known_error": "These runs use the DFT code's usual PAW data, as the ground state did."}, "notes": ["The parameters are for atoms at rest. Velocities are for the γ ray of 89.4 keV. The coupling is eQVzz, for the excited level's tabulated quadrupole moment Q of +231 mb (Stone, IAEA, INDC(NDS)-0833, 2021). A site's number counts its element's sites in the structure's order.", "The hyperfine field rests on the calculated magnetic order, leaves out its orbital and dipolar parts, which can be as large, and isn't given as a value. In our tests on two oxides, with parallel spins, it was 0.9 and 2.9 times the measured one.", "The isomer shift is against Ru metal, from the density at the nucleus by a straight line that is fitted to the measured shifts of 11 sites. Four of those are complex ions, which we calculated in salts of our own choice. We haven't compared this nucleus's calculated couplings with measured ones.", "Spin–orbit coupling is left out, which can move the gradients at and beside Te. In our tests it moved some heavy elements' by next to nothing, and Bi's in Bi₂Se₃ by over half.", "The gradients are those of the magnetic state, whose order, uneven filling of the orbitals or slight distortion can give a site a gradient or an asymmetry that the structure's symmetry forbids.", "Where the asymmetry is near 1, the signs and Vzz's axis say little."], "caution": "The crystal's structure or ground state is in some doubt; see the notes after the results.", "structure": {"cell": {"a": 3.954, "b": 15.532, "c": 15.112}, "sites": [["Y", "4c", 0, 0.1092, 0.25], ["Y", "8f", 0, 0.2422, 0.6282], ["Y", "8f", 0, 0.4642, 0.1232], ["Ru", "4c", 0, 0.3116, 0.25], ["Ru", "4c", 0, 0.9212, 0.25], ["Te", "8f", 0, 0.1182, 0.0375]], "relaxed_in": "r²SCAN+rVV10", "starting_structure": "a calculated one from the Open Quantum Materials Database"}, "values": {"sites": {"Ru1": {"isomer_shift_mm_per_s": 0.16, "quadrupole_coupling_mm_per_s": -0.41, "Vzz_1e21_V_per_m2": -5.35, "asymmetry": 0.14, "Vzz_axis": "along b", "contact_hyperfine_field_T": null}, "Ru2": {"isomer_shift_mm_per_s": 0.15, "quadrupole_coupling_mm_per_s": -0.13, "Vzz_1e21_V_per_m2": -1.69, "asymmetry": 0.95, "Vzz_axis": "along b (towards a neighbouring Y)", "contact_hyperfine_field_T": null}}, "mean_isomer_shift_mm_per_s": 0.16}, "ground_state": {"method": "r²SCAN+rVV10", "program": "dft", "energy_above_hull_meV_per_atom": 32, "magnetic_order": "antiferromagnetic", "kind_of_order_is_decided_in_this_method": false}, "notes_on_the_results": {"notes": ["At Ru1 the calculation gives a contact hyperfine field of size 4.5 T.", "At Ru2 the calculation gives a contact hyperfine field of size 6.4 T.", "The remaining notes are on the crystal's structure and ground state.", "Another structure of this formula, one from Alexandria in space group Cmce, lies 12 meV per atom below the crystal.", "The magnetic order is undecided, since the lowest states are too close to rank with confidence. DFT often gives a metal weak moments that the real one lacks, so this one's may not be real."]}, "run_times": {"this_property": ["r²SCAN+rVV10 single point with electric field gradients (36 atoms, 126 k-points, spin-polarised): 4.3 min on 16 vCPUs (Intel Xeon).", "r²SCAN+rVV10 single point with electric field gradients on a coarser k-mesh as a check (36 atoms, 56 k-points, spin-polarised): 3.3 min on 16 vCPUs (Intel Xeon).", "Together these used 2.0 vCPU-hours."]}}